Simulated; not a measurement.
{"formula": "Ca2CuSi", "space_group": "Amm2", "property": "optical response and colour of a metal", "method": {"name": "r²SCAN", "program": "dft", "known_error": "In our tests on 21 metals, its reflectance near 633 nm missed the measured one by 4 percentage points in the median, but by 19 to 28 in copper, TiN and AuAl₂, and in an earlier test by 38 in VN."}, "notes": ["The spectrum is that of independent particles, without local fields or spin–orbit coupling. The free electrons' damping isn't calculated, but taken as 0.1 eV. The transitions between bands are smeared by 0.1 eV, and their lifetimes, which would smooth peaks and dips, are left out.", "A reflectance is a flat surface's at normal incidence, and the colour is that of its mirror reflection in daylight. They and ε are means over polarisations. The film is free-standing and has that mean ε, and the sunlight is AM1.5G. The sphere is far smaller than the wavelength, and a value for a range is a mean over photon energy. The dip is the lowest clear local minimum from 390 to 750 nm, and its place is only rough.", "r²SCAN puts the filled d bands of Cu too high, so any transitions from them begin too low, in a true metal by some tenths of an eV.", "The lowest plasmon is taken as the first energy at which ε₁ rises through zero with an ε₂ under 2, or under 5 if that zero is sharp. The strongest peak of energy loss can lie far higher. Over 8 eV ε₁ often grazes zero, so the plasmon can be many eV wide, and another zero could have counted. Its energy hasn't been tested against measurement."], "caution": "The crystal's structure or ground state is in some doubt; see the notes after the results.", "structure": {"cell": {"a": 4.27, "b": 4.569, "c": 9.896}, "sites": [["Ca", "2a", 0, 0, 0], ["Ca", "2b", 0.5, 0, 0.2899], ["Cu", "2a", 0, 0, 0.6892], ["Si", "2b", 0.5, 0, 0.5979]], "relaxed_in": "r²SCAN", "starting_structure": "a calculated one from the Alexandria database"}, "values": {"unscreened_plasma_energy_of_free_electrons_eV": 3.23, "least_unscreened_plasma_energy_over_polarisations_eV": 2.55, "polarisation_of_plasmon_and_onset": "along a", "lowest_plasmon_eV": 12.1, "interband_onset_eV": null, "reflectance_percent": {"450 nm": 36, "550 nm": 44, "633 nm": 48, "650 nm": 47}, "permittivity_at_633_nm": {"ε1": 2.6, "ε2": 11}, "dip_in_reflectance": {"wavelength_nm": 440, "reflectance_percent": 35}, "interband_ε2": {"0.5 eV": 22, "0.75 eV": 15, "1 eV": 11, "1.25 eV": 17, "1.5 eV": 16, "2 eV": 12, "3 eV": 9.4, "5 eV": 5.5}, "colour_CIELAB": {"L*": 73, "a*": 0, "b*": 9, "C*": 9}, "sunlight_absorbed_by_an_opaque_piece_percent": 54, "daylight_through_a_10_nm_film_percent": 38, "width_of_hyperbolic_range_eV": 0.0, "absorption_of_a_small_sphere_in_water_um2_per_um3": {"400 to 700 nm": 22, "700 to 1350 nm": 7.3}, "mean_interband_ε2_from_800_to_2500_nm": 16}, "ground_state": {"method": "r²SCAN", "program": "dft", "energy_above_hull_meV_per_atom": 61, "magnetic_order": "none"}, "notes_on_the_results": {"notes": ["The free electrons' plasma energy is 3.23 eV (3.8 along a, 3.2 along b and 2.5 along c). The plasmon is given for light polarised along a, where the crystal conducts best. That polarisation's ε₁ first rises through zero at 0.99 eV, but with an ε₂ of 16 that is too damped to count as a plasmon. The lowest zero that is sharp, or has little loss, is the plasmon at 12.10 eV.", "Up to 8 eV, the mean ε₂ of the transitions between bands has local peaks of 25 at 0.6 eV and 19 at 1.4 eV. For light polarised along a, the ε₂ of the transitions between bands is already over 1 at 0.3 eV, the lowest energy that is looked at, so no onset is given. A clear window, in which it stays under 1 just above the plasmon, is looked for only where the plasmon lies under 5 eV.", "At 633 nm, by axis, ε is −7.9 + 9.5i along a, 7.1 + 12i along b and 8.7 + 13i along c. Depending on the polarisation, it reflects 63% along a, 40% along b and 41% along c, a contrast of 24 points by the unrounded values.", "The absorption of a small sphere of it in water has no strong, clear peak between 0.5 and 5 eV, but rises to 76 μm² per μm³ by 5 eV. The sphere's plasmon needs ε₁ near −3.5 and a small ε₂.", "From 1.36 eV to 2.95 eV, ε₁ is negative for one polarisation and positive for another, and that is the widest of several such stretches. But to count as hyperbolic it has to be larger in size than ε₂ in both, and no such range is 0.05 eV wide. Within that stretch it comes nearest at 1.88 eV, where ε is −9.0 + 11i along a, 7.4 + 9.1i along b and 8.3 + 13i along c.", "The remaining notes are on the crystal's structure and ground state.", "Another structure of this formula, one from Alexandria in space group R3m, lies 27 meV per atom below the crystal."]}, "run_times": {"this_property": ["r²SCAN single point with independent-particle optics (4 atoms, 600 k-points, 300-point k-mesh for the optics, 61 bands, k·p interpolation between the k-points): 41 s on 4 vCPUs (Intel Xeon)."]}}